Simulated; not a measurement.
{"formula": "Ca8AsP3I4", "space_group": "R-3m", "property": "point defect", "of": {"defect": "interstitial H"}, "method": {"name": "HSE06 supercell at one k-point, with the atoms held where r²SCAN+rVV10 left them after a search in PBEsol, and corrected for its size", "program": "VASP 6.6.1, with our DFT code for the band gap and the permittivities, and pydefect 0.10.1 for the correction", "known_error": "Hydrogen's levels were 0.09 eV from measured ones on average in eight semiconductors."}, "notes": ["Charges from +1 to −1 were calculated, in a supercell of 64 atoms whose images lie 12.4 Å apart. There, at one mean-value k-point, away from Γ, VASP relaxed 15 defect structures with PBEsol, and then, with r²SCAN+rVV10, the best at each charge that the defect held. A relaxation stops, often at its first step in the second functional, once it is predicted to gain under 4 meV more in the first or 8 meV in the second, and that gain is counted. One that runs out of steps may have up to 50 meV left. The size correction (after Kumagai and Oba) uses a static permittivity of 9.9 to 11.7 by axis.", "Only its likeliest places were calculated, so a lower one may have been missed. Only the nearest neighbours are listed, so longer bonds may be left out.", "The remaining notes are on the crystal's structure and ground state.", "The gap in r²SCAN+rVV10 is typically 20 to 30% too narrow, by our tests."], "structure": {"cell": {"a": 8.6, "c": 22.118}, "sites": [["Ca", "6c", 0, 0, 0.2697], ["Ca", "18h", 0.1648, 0.8352, 0.6026], ["As", "3a", 0, 0, 0], ["P", "9e", 0.5, 0, 0], ["I", "3b", 0, 0, 0.5], ["I", "9d", 0.5, 0, 0.5]], "relaxed_in": "r²SCAN+rVV10", "starting_structure": "a calculated one from the Alexandria database"}, "values": {"host_band_gap_eV": 2.27, "stable_charges": [1, -1], "transition_levels": [{"charges": "+1/-1", "above_valence_band_eV": 1.47, "below_conduction_band_eV": 0.8}]}, "ground_state": {"method": "r²SCAN+rVV10", "program": "our DFT code", "energy_above_hull_meV_per_atom": 1, "magnetic_order": "none"}, "notes_on_the_results": {"notes": ["VASP then ran HSE06 on four of the defect's structures and on the perfect cell, with the atoms held. Those are the states that were stable in r²SCAN or might become so, and the hybrid hasn't tested any other charge. The valence-band top is the perfect cell's highest level, moved by r²SCAN's step from its k-point to the true top, and the gap of 2.3 eV is HSE06's by our DFT code. These values leave out spin–orbit coupling, which narrows the ground state's gap by 0.06 eV.", "As the Fermi level rises through the gap, the defect's charge goes from +1 to −1. (+1/−1) lies 1.47 eV above the valence-band top and 0.80 eV below the conduction-band bottom. It takes more than one electron at once (negative U), and there the charge 0 lies 0.57 eV higher.", "Counting from the valence-band top, the study from r²SCAN+rVV10's energies, in the same gap, has (+1/−1) at 1.41 eV.", "At a charge of +1, it has 1 P at 1.45 Å. At a charge of −1, it has 4 Ca at 2.25 to 2.29 Å."]}, "run_times": {"this_property": ["Our DFT code, r²SCAN single point, 2 runs (16 atoms): 11 s (25 k-points) and 24 s (108 k-points) on 4 vCPUs (Intel Xeon).", "Our DFT code, r²SCAN single point with band energies (16 atoms, 25 k-points, bands at 35 k-points): 10 s on 16 vCPUs (Intel Xeon).", "Our DFT code, r²SCAN single point with band energies, 2 runs (16 atoms): 10 s (25 k-points, bands at 3 k-points) and 22 s (50 k-points, bands at 4 k-points) on 4 vCPUs (Intel Xeon).", "Our DFT code, HSE06 single point (16 atoms, 25 k-points): 54 s on 16 vCPUs (Intel Xeon).", "Our DFT code, r²SCAN DFPT Γ-point phonons, permittivity and Born charges with their ground state (16 atoms, 50 k-points, further k-points of its own for the field's response): 1.8 min on 16 vCPUs (Intel Xeon).", "pydefect, finite-size charge corrections, 22 runs: 2 to 3 s each on 4 vCPUs (AMD EPYC), summing to 47 s.", "Its runs, timed or not, include those on the perfect crystal, and the semilocal search for the defect's structures."]}}